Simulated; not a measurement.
{"formula": "La2Pt4AlSi3", "space_group": "P-4m2", "property": "plasma frequency and Fermi velocity", "method": {"name": "r²SCAN", "program": "The DFT code and BoltzTraP2 26.3.1", "known_error": "In our tests on 28 metals, its plasma frequencies missed the measured ones by 13% in the median and were mostly too high, most of all in the magnets Fe and FeSn, at 1.7 and 2.6 times the measured."}, "notes": ["BoltzTraP2 interpolated the bands from 680 irreducible k-points. The sums over the Fermi surface are at 300 K, without spin–orbit coupling. The plasma frequency is Drude's, unscreened. All electrons are taken to have one mean free path λ, which isn't calculated. Correlations that make electrons heavier are left out."], "structure": {"cell": {"a": 4.295, "c": 10.051}, "sites": [["La", "2g", 0, 0.5, 0.2516], ["Pt", "1a", 0, 0, 0], ["Pt", "1b", 0.5, 0.5, 0], ["Pt", "2g", 0, 0.5, 0.6301], ["Al", "1c", 0.5, 0.5, 0.5], ["Si", "1d", 0, 0, 0.5], ["Si", "2g", 0, 0.5, 0.8737]], "relaxed_in": "r²SCAN", "starting_structure": "a calculated one from the Alexandria database"}, "values": {"plasma_frequency_eV": 4.26, "rms_fermi_velocity_1e5_m_per_s": 5.08, "resistivity_times_mean_free_path_1e-16_ohm_m2": 14.5, "lowest_plasma_frequency_eV": 2.13, "highest_plasma_frequency_eV": 4.99, "resistivity_times_mean_free_path_along_best_axis_1e-16_ohm_m2": 10.6, "resistivity_times_mean_free_path_along_worst_axis_1e-16_ohm_m2": 54.0}, "ground_state": {"method": "r²SCAN", "program": "dft", "energy_above_hull_meV_per_atom": 0, "magnetic_order": "none"}, "notes_on_the_results": {"notes": ["The plasma frequency is 4.99 eV in the ab plane and 2.13 along c, with a root mean square of 4.26. On their own k-mesh, these sums have 0.50 states per eV and atom at the Fermi level.", "The resistivity times λ is 10.6 × 10⁻¹⁶ Ω m² in the ab plane and 54.0 along c, with a harmonic mean of 14.5."]}, "run_times": {"this_property": ["r²SCAN single point with band energies (10 atoms, 256 k-points, bands at 50 k-points): 24 s on 4 vCPUs (AMD EPYC).", "r²SCAN single point with band energies, 6 runs (10 atoms, 256 k-points): from 12 s (bands at 126 k-points) to 29 s (bands at 680 k-points) on 16 vCPUs (AMD EPYC), summing to 2.4 min.", "BoltzTraP2, band interpolation and Boltzmann transport, 4 runs (10 atoms): from 5 s (6 bands, 50 irreducible k-points) to 6 s (7 bands, 680 irreducible k-points) on 4 vCPUs (AMD EPYC), summing to 21 s.", "Together these used 41 vCPU-minutes."]}}